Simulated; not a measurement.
{"property": "migration barrier of a dopant or an impurity", "host": "WSe2", "host_structure": "bulk 2H", "guest": "Li", "defect": "interstitial Li", "charge": 1, "unpaired_electrons": 0, "choice_of_charge": "Only this charge was tried. It needn't be the stable one at a given Fermi level.", "definition": "The highest point of the lowest path that was found on which the guest can travel without end in at least one direction, counted from the defect's lowest form (a form is a relaxed local minimum), at a fixed charge and spin. As for diffusion in equilibrium, the path needn't pass through that form, though a guest that starts there has to get out of it first. The guest may take a host atom's site while that atom stays beside it (within 3.3 Å for the lowest form, unless the path has a lower one, and about 4.7 Å on the way, or 0.3 Å more in the larger cell). It leaves out the energy to form the defect, and any trapping at others.", "method": "Plane-wave PAW DFT in our DFT code, on the host's measured lattice (Schutte et al., 1987, doi:10.1016/0022-4596(87)90057-0), with the supercell fixed and all atoms free, but for one far atom in each layer, whose two coordinates along the layer were fixed to keep the layers in register. Forms were relaxed from many starts and joined by climbing-image elastic bands, in r²SCAN at 420 eV, in 72 sites with one mean-value k-point. The search then went on from its low forms and hops in 192 sites with one mean-value k-point. In all it took 60 relaxations and 16 bands in r²SCAN. r²SCAN's barrier is from single points on the deciding structures, at 520 eV with 2×2×2 k-points. HSE06's adds to each of those the change from r²SCAN to HSE06 in the 72-site cell, where both relaxed the forms and the bands. HSE06 had no search of its own. The barrier has no spin polarisation. Single points at 420 eV, with the searches' k-points, then tested the lowest form and the highest saddle against r²SCAN's triplet and, if that lay under 2.5 eV above, against a start with opposite spins. Warnings about magnetism can come from those. A charged cell has a uniform background, and no correction, which would nearly cancel in a barrier. There is no zero-point, thermal, spin–orbit or added dispersion term.", "known_errors": "Against measured barriers of interstitials, r²SCAN missed 13 in covalent semiconductors, mostly silicon, by 0.11 eV on average (at worst 0.75 too low); 5 of H, Li and He in TiO₂, SnO₂ and In₂O₃ by 0.42 eV on average (at worst 1.15 too low); and 10 loosely measured ones, most in nitrides, by 0.43 eV on average (at worst 1.15 too low). HSE06 did about as well. None was of a halogen or in HfO₂, ZrO₂ or Al₂O₃, and a measured barrier can include trapping or be along a harder direction. The search can miss a lower form or path. A second one, with other random starts and twice the effort, moved 3 of 97 barriers by over 0.1 eV. VASP, on the same structures, came within 0.02 eV of 18 r²SCAN barriers of closed-shell defects in hosts with a gap, on average, and 0.11 at worst.", "migration_barrier_eV": {"r2SCAN": 0.52, "HSE06": 0.47}, "r2SCAN_barrier_is_for_travel": "within the (0 0 1) plane", "directions": {"about": "These are r²SCAN's as relaxed, and those by extent count from form A. Directions and planes are in the conventional cell, and stand for their equivalents, which together may span more dimensions than one path does. All but the lowest had a lighter search, and so are upper bounds.", "r2SCAN_barriers_by_extent_of_travel_eV": {"within the (0 0 1) plane": 0.52}}, "path": {"about": "Structures and energies here are r²SCAN's as relaxed, before the final single points, and energies count from form A. A letter stands for all of a form's copies by symmetry, and a hop may be taken either way. Up to five of the lowest forms are listed, with those on the path. Other atoms than those named may lie well off their sites.", "forms": {"A": {"r2SCAN_energy_eV": 0.0, "is": "Li between the sites. Nearest to the guest are 6 Se at 2.51 to 2.52 Å."}, "B": {"r2SCAN_energy_eV": 0.38, "is": "Li between the sites. Nearest to the guest are 4 Se at 2.23 to 2.32 Å."}, "C": {"r2SCAN_energy_eV": 4.99, "is": "Li between the sites. Nearest to the guest are 3 W at 2.22 Å and 6 Se at 2.45 to 2.49 Å."}}, "hops": [{"hop": 1, "between": ["A", "B"], "largest_moves": "Li by 1.9 Å", "r2SCAN_energies_along_it_eV": [0.0, 0.23, 0.52, 0.43, 0.38], "is_the_highest": true}], "a_sequence_of_hops_that_repeats": [1, 1], "at_the_highest_saddle": "Nearest to the guest are 3 Se at 2.22 to 2.26 Å."}, "r2SCAN_as_relaxed_by_sites_in_the_supercell_eV": {"72": 0.55, "192": 0.52, "72, for the larger cell's form and saddle": 0.55}, "structures": {"about": "The cells are the host's measured ones. The atoms are those within 4.5 Å of the guest, in Å from it, as r²SCAN relaxed them. The saddle needn't lie beside the lowest form.", "space_group": "P6_3/mmc (194)", "conventional_cell_ang": [[3.282, 0.0, 0.0], [-1.641, 2.842, 0.0], [0.0, 0.0, 12.96]], "supercell_ang": [[13.128, 0.0, 0.0], [-6.564, 11.369, 0.0], [0.0, 0.0, 25.92]], "lowest_form": ["Li 0.00 0.00 0.00", "Se 0.00 1.92 1.63", "Se 1.66 -0.96 1.63", "Se -1.66 0.96 -1.63", "Se 1.66 0.96 -1.63", "Se 0.00 -1.92 -1.63", "Se -1.66 -0.96 1.63", "W 1.65 0.95 3.28", "W -1.65 0.95 3.28", "W 0.00 1.90 -3.28", "W 0.00 -1.91 3.28", "W 1.65 -0.95 -3.28", "W -1.65 -0.95 -3.28", "Se 3.28 1.89 1.60", "Se -3.28 -1.89 -1.60", "Se -3.28 1.89 1.60", "Se 0.00 3.79 -1.60", "Se 3.28 -1.90 -1.60", "Se 0.00 -3.79 1.60"], "highest_saddle": ["Li 0.00 0.00 0.00", "Se -0.65 0.38 2.09", "Se -0.59 -1.67 -1.41", "Se 1.15 1.34 -1.41", "Se -2.20 1.27 -1.32", "W -0.56 0.32 -3.01", "Se 1.02 -2.47 1.92", "Se 2.66 0.36 1.92", "Se 2.71 -1.56 -1.34", "Se -2.24 -2.48 1.93", "Se 1.03 3.19 1.93", "W -0.61 -1.57 3.64", "W 1.06 1.32 3.64", "W 1.10 -2.53 -3.03", "W 2.74 0.32 -3.03", "Se -3.89 0.36 1.93", "Se -2.25 3.19 1.93", "Se -3.86 -1.57 -1.33", "Se -0.56 4.13 -1.32"]}, "warnings_in_any_run_including_those_set_aside": {"cutoff_below_recommended": "The cutoff of 420 eV is below the recommended 500 eV.", "neb_end_point": "The last end point has a residual force of 0.0725 eV/Å, so the barrier from this end point is underestimated.", "lost_moment": "An atom or the cell lost its initial magnetic moment.", "no_starting_moments": "The calculation may have missed a lower-energy magnetic state."}, "run_times": ["a first look at one charge, with several r²SCAN relaxations side by side, in our DFT code (73 atoms): 453 s on 16 vCPUs (AMD EPYC).", "a stretch of the search, which is many r²SCAN relaxations and elastic bands, in our DFT code (73 atoms): 3,193 s on 16 vCPUs (AMD EPYC).", "r²SCAN single point, in our DFT code, 2 runs (73 atoms): 31 to 48 s each on 16 vCPUs (AMD EPYC).", "a stretch of the search, which is many r²SCAN relaxations and elastic bands, in our DFT code (193 atoms): 1,697 s on 32 vCPUs (AMD EPYC).", "r²SCAN single point, at the higher cutoff and on the finer mesh, in our DFT code, 2 runs (193 atoms): 698 to 850 s each on 16 vCPUs (AMD EPYC, Intel Xeon).", "relaxations in r²SCAN and then in HSE06, in our DFT code (73 atoms): 142 s on 16 vCPUs (AMD EPYC).", "elastic bands in r²SCAN and then in HSE06, with their ends' relaxations, in our DFT code (73 atoms): 569 s on 16 vCPUs (AMD EPYC).", "HSE06 single point, in our DFT code (73 atoms): 142 s on 16 vCPUs (AMD EPYC).", "r²SCAN single points that test a closed shell against spin-polarised states, in our DFT code (193 atoms): 628 s on 32 vCPUs (AMD EPYC).", "r²SCAN and HSE06 single points that test a closed shell against spin-polarised states, in our DFT code, 2 runs (73 atoms): 697 to 771 s each on 16 vCPUs (AMD EPYC)."]}